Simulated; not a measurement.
{"formula": "VCrRh6", "space_group": "P4/mmm", "property": "plasma frequency and Fermi velocity", "method": {"name": "r²SCAN", "program": "The DFT code and BoltzTraP2 26.3.1", "known_error": "In our tests on 28 metals, its plasma frequencies missed the measured ones by 13% in the median and were mostly too high, most of all in the magnets Fe and FeSn, at 1.7 and 2.6 times the measured."}, "notes": ["BoltzTraP2 interpolated the bands from 11375 irreducible k-points. The sums over the Fermi surface are at 300 K, without spin–orbit coupling. The plasma frequency is Drude's, unscreened. All electrons are taken to have one mean free path λ, which isn't calculated. Correlations that make electrons heavier are left out.", "These are the figures of the magnetic order that is given, and can change much with that order.", "The remaining notes are on the crystal's structure and ground state.", "r²SCAN puts the magnetic metals Cr, Fe and Co too low in energy beside many of their compounds, so one that has been made can seem unstable, most of all where that element is among its competing phases.", "A non-collinear magnetic order, of which none was calculated, may be lower.", "r²SCAN can give a metal moments that are too large, or that the real one lacks, and can choose the wrong order."], "caution": "The crystal's structure or ground state is in some doubt; see the notes after the results.", "values": {"plasma_frequency_eV": 5.23, "rms_fermi_velocity_1e5_m_per_s": 3.86, "resistivity_times_mean_free_path_1e-16_ohm_m2": 7.7, "lowest_plasma_frequency_eV": 4.93, "highest_plasma_frequency_eV": 5.37, "resistivity_times_mean_free_path_along_best_axis_1e-16_ohm_m2": 7.36, "resistivity_times_mean_free_path_along_worst_axis_1e-16_ohm_m2": 8.48}, "structure": {"cell": {"a": 5.352, "c": 3.777}, "sites": [["V", "1a", 0, 0, 0], ["Cr", "1c", 0.5, 0.5, 0], ["Rh", "2f", 0, 0.5, 0], ["Rh", "4k", 0.2486, 0.2486, 0.5]], "relaxed_in": "r²SCAN", "starting_structure": "a calculated one from the Alexandria database"}, "ground_state": {"method": "r²SCAN", "program": "dft", "energy_above_hull_meV_per_atom": 20, "magnetic_order": "antiferromagnetic", "kind_of_order_is_decided_in_this_method": false}, "notes_on_the_results": {"notes": ["The plasma frequency is 5.37 eV in the ab plane and 4.93 along c, with a root mean square of 5.23. On their own k-mesh, these sums have 0.95 states per eV and atom at the Fermi level.", "The resistivity times λ is 7.36 × 10⁻¹⁶ Ω m² in the ab plane and 8.48 along c, with a harmonic mean of 7.70.", "The remaining notes are on the crystal's structure and ground state.", "The magnetic order is undecided, since the lowest states are too close to rank with confidence."]}, "run_times": {"this_property": ["r²SCAN single point with band energies, 64 runs (16 atoms, 392 k-points, spin-polarised): from 25 s (bands at 48 k-points) to 2.6 min (bands at 320 k-points) on 16 vCPUs, summing to 55 min.", "BoltzTraP2, band interpolation and Boltzmann transport, 5 runs (16 atoms, 32 bands): from 5 s (48 irreducible k-points) to 32 s (1,521 irreducible k-points) on 4 vCPUs (AMD EPYC), summing to 58 s.", "BoltzTraP2, band interpolation and Boltzmann transport, 2 runs (16 atoms, 32 bands): 1.9 min (4,212 irreducible k-points) and 14 min (11,375 irreducible k-points) on 32 vCPUs.", "Together these used 24 vCPU-hours."]}}